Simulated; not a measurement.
{"material": "amorphous Sb₅₈Ge₅S₂₈Se₉", "family": "selector and phase-change alloys", "design": {"base": "Sb", "second": "Ge", "second_percent": 5, "third": "S", "third_percent": 28, "fourth": "Se", "fourth_percent": 9}, "nominal_atomic_percent": {"Ge": 5.0, "S": 28.0, "Sb": 58.0, "Se": 9.0}, "method": "A learned potential (a NEP) cooled 6 melts of about 100 atoms (starting temperature 1200 K) at 0.7 K/ps, under 0.3 GPa, and another, PET-MAD, annealed them. r²SCAN+rVV10 then relaxed each glass's atoms and volume at 0 K. The melts were cooled under a load, which was chosen to bring six trial glasses near their measured densities. So fast a quench leaves more disorder than a real glass has, and the composition may really crystallise or unmix. The cells were relaxed in r²SCAN+rVV10 at one k-point, without spin, first by VASP and then more tightly by our DFT code, which moved a cell's atoms by up to 0.41 Å. The density, the neighbours, the spectrum and HSE06's levels are our DFT code's, of the cells as it left them. The moduli, the formation energy and any dielectric constant are VASP's, of the cells as VASP had left them. A cell counts as relaxed if no force is over 0.15 eV/Å. A learned potential proposes how the ions follow a strain or a field, and directions in which it slides are pinned. That can leave one cell's modulus a fifth too high. The moduli are Voigt's averages, an upper bound. Neighbours are counted within 0.4 Å of the sum of their covalent radii but not across four-membered rings, and their means are over the atoms. The mean bond length averages each kind of bond's median. The formation energy is from the elements' crystals and molecules, whose runs had their own cutoff and k-meshes, with no correction. The electrons' responses are plain r²SCAN's. The spectrum is our DFT code's, of independent electrons on a 2×2×2 mesh, with the empty bands raised by HSE06's shift. Tauc's line is fitted where α is 100,000 to 400,000 per cm. The index is at 1550 nm, from that spectrum alone. The index leaves out the defects' absorption, below the Tauc gap or under 0.25 eV in r²SCAN. A nearly gapless cell's index can be a fifth from the others'. In plain r²SCAN the mean gap of the cells is 0.46 eV at Γ, but 0.17 eV on the spectrum's mesh, so a gap at Γ can overstate a cell's band gap.", "check_against_measurements": {"summary": "Against measurements on chalcogenide films and glasses, this method's mean error, and its root-mean-square error in a change, were: density 3% low and 4% (32 cases, and 1 with no value); Young's modulus 14% low and 20% (32 cases); index 7% high and 11% (18 cases); dielectric constant κ 4% high and 24% (8 cases, and 2 with no value); Tauc gap 22% low and 29% (27 cases). Over amorphous materials of all sorts, they were 1% high and 2% for 50 bond lengths, and 1% high and 13% for 53 coordination numbers. Between like materials the Tauc gap did no better than predicting no change. There were too few cases to judge dielectric constant κ. No formation energy or thermal conductivity was compared. The check didn't have our DFT code's relaxation, spectra and levels, so the errors with those are untested.", "properties": {"density": {"bar": "met", "least_change_taken_as_resolved": "10%"}, "Young's modulus": {"bar": "missed, with an error in a change of 20%, against a bar of 13% and 44% for predicting no change", "least_change_taken_as_resolved": "22%"}, "refractive index": {"bar": "missed, with an error in a change of 11%, against a bar of 3.5% and 22% for predicting no change", "least_change_taken_as_resolved": "13%"}, "mean bond length": {"bar": "missed, with an error in a change of 2.7% among films, against a bar of 2% and 22% for predicting no change", "least_change_taken_as_resolved": "4%"}, "mean coordination number": {"bar": "missed, with an error in a change of 13% (15% among films), against a bar of 10% and 69% for predicting no change", "least_change_taken_as_resolved": "17%"}}, "failed": {"Tauc gap, between like materials": "an error in a change of 29%, against a bar of 9% and 24% for predicting no change"}}, "density_g_per_cm3": {"mean": 5.103, "standard_error": 0.032, "cells": 6}, "youngs_modulus_gpa": null, "refractive_index": {"mean": 4.391, "standard_error": 0.095, "cells": 6}, "tauc_gap_ev": {"mean": 0.479, "standard_error": 0.036, "cells": 6}, "mean_coordination": {"mean": 2.763, "standard_error": 0.017, "cells": 6}, "mean_bond_length_angstrom": {"mean": 2.669, "standard_error": 0.002, "cells": 6}, "formation_energy_ev_per_atom": {"mean": -0.057, "standard_error": 0.003, "cells": 6}, "reuss_lower_bound_on_youngs_modulus_gpa": null, "neighbours": {"Ge": {"Ge": {"number": 0.133, "median_distance_angstrom": 2.504}, "S": {"number": 2.067, "median_distance_angstrom": 2.259}, "Sb": {"number": 1.133, "median_distance_angstrom": 2.708}, "Se": {"number": 0.6, "median_distance_angstrom": 2.394}}, "S": {"Ge": {"number": 0.369, "median_distance_angstrom": 2.259}, "Sb": {"number": 1.696, "median_distance_angstrom": 2.497}}, "Sb": {"Ge": {"number": 0.098, "median_distance_angstrom": 2.708}, "S": {"number": 0.819, "median_distance_angstrom": 2.497}, "Sb": {"number": 1.948, "median_distance_angstrom": 2.909}, "Se": {"number": 0.256, "median_distance_angstrom": 2.632}}, "Se": {"Ge": {"number": 0.333, "median_distance_angstrom": 2.394}, "Sb": {"number": 1.648, "median_distance_angstrom": 2.632}}}, "spectrum": {"note": "Near and below the gap it includes the defect states that so fast a quench leaves. There one cell's transition can dominate, and so coarse a mesh can exaggerate it. Points that those lowest transitions dominate are left out.", "photon_energy_ev": [1.0, 1.5, 2.0, 2.5, 3.0, 3.5], "epsilon_2": [7.416, 12.671, 14.207, 15.052, 15.541, 14.616]}, "each_cells_hse06_gap_between_levels_at_gamma_ev": [0.736, 0.437, 0.495, 0.602, 0.673, 0.866], "hse06_shift_of_the_spectrum_ev": 0.243, "each_cells_refractive_index": [4.289, 4.814, 4.451, 4.186, 4.208, 4.403], "notes_on_the_results": {"why_null": "Values of youngs_modulus_gpa and reuss_lower_bound_on_youngs_modulus_gpa that aren't known to be sound are left out.", "remarks": ["Cell 1 gave no response to a field. As VASP had left it, its ε∞ was very uneven or far too large, as a level in the gap can make it, and is left out.", "Cell 2 gave no response to a field. As VASP had left it, its gap in r²SCAN is under 0.25 eV, which is too narrow for a finite field.", "Cell 3 gave no response to a field. As VASP had left it, its ε∞ was very uneven or far too large, as a level in the gap can make it, and is left out.", "Cell 4 gave no response to a field. As VASP had left it, its ε∞ was very uneven or far too large, as a level in the gap can make it, and is left out.", "HSE06's highest filled and lowest empty levels at Γ may be a defect's.", "HSE06's shift is how much further apart it puts the six levels on each side of the gap, on average, than r²SCAN does.", "Tauc's line is fitted to the cells' mean r²SCAN spectrum of independent electrons, raised by HSE06's shift, where α is 100,000 to 400,000 cm⁻¹.", "The cells that have a spectrum have a mean density of 5.103 g/cm³.", "These cells' mean spectrum absorbs at the index's wavelength (α is about 60,000 cm⁻¹), so that figure is the real part."]}, "run_times": ["melt and quench on a learned NEP in LAMMPS, and an anneal on PET-MAD-S 1.6, 6 runs (100 atoms): 1,325 to 1,787 s each on 4 vCPUs (AMD EPYC).", "r²SCAN+rVV10 relaxation in our DFT code, 6 runs (100 atoms): 68 to 155 s each on 8 vCPUs (AMD EPYC).", "r²SCAN optical spectrum and HSE06 levels in our DFT code, 6 runs (100 atoms): 123 to 151 s each on 16 vCPUs (AMD EPYC, Intel Xeon)."]}